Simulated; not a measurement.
{"formula": "RhPt2Ag", "space_group": "R-3m", "property": "plasma frequency and Fermi velocity", "method": {"name": "r²SCAN", "program": "The DFT code and BoltzTraP2 26.3.1", "known_error": "In our tests on 28 metals, its plasma frequencies missed the measured ones by 13% in the median and were mostly too high, most of all in the magnets Fe and FeSn, at 1.7 and 2.6 times the measured."}, "notes": ["BoltzTraP2 interpolated the bands from 1064 irreducible k-points. The sums over the Fermi surface are at 300 K, without spin–orbit coupling. The plasma frequency is Drude's, unscreened. All electrons are taken to have one mean free path λ, which isn't calculated. Correlations that make electrons heavier are left out.", "These are the figures of the magnetic order that is given, and can change much with that order.", "The remaining notes are on the crystal's structure and ground state.", "The magnetic orders were compared without spin–orbit coupling, which is strong on Rh, and can change which is lowest.", "r²SCAN can give a metal moments that are too large, or that the real one lacks, and can choose the wrong order."], "values": {"plasma_frequency_eV": 6.45, "rms_fermi_velocity_1e5_m_per_s": 4.76, "resistivity_times_mean_free_path_1e-16_ohm_m2": 6.45, "lowest_plasma_frequency_eV": 4.63, "highest_plasma_frequency_eV": 7.19, "resistivity_times_mean_free_path_along_best_axis_1e-16_ohm_m2": 5.21, "resistivity_times_mean_free_path_along_worst_axis_1e-16_ohm_m2": 12.3, "spin_polarisation_of_current_percent": 3}, "structure": {"cell": {"a": 2.76, "c": 27.851}, "sites": [["Rh", "3a", 0, 0, 0], ["Pt", "6c", 0, 0, 0.2531], ["Ag", "3b", 0, 0, 0.5]], "relaxed_in": "r²SCAN", "starting_structure": "a calculated one from the Alexandria database"}, "ground_state": {"method": "r²SCAN", "program": "dft", "energy_above_hull_meV_per_atom": 50, "magnetic_order": "ferromagnetic"}, "notes_on_the_results": {"notes": ["The plasma frequency is 7.19 eV in the ab plane and 4.63 along c, with a root mean square of 6.45.", "The resistivity times λ is 5.21 × 10⁻¹⁶ Ω m² in the ab plane and 12.3 along c, with a harmonic mean of 6.45.", "The mean plasma frequency is 4.62 eV for the majority spin and 4.50 eV for the minority spin, which add in squares. In these sums the two spins have 0.49 and 0.58 states per eV and atom, with root-mean-square velocities of 5.03 and 4.52 × 10⁵ m/s. With one relaxation time, the current's spin polarisation is 3%, in favour of the majority spin.", "The remaining notes are on the crystal's structure and ground state.", "Spin–orbit coupling takes the ground state's largest spin moment from 0.72 to 0.43 μB."]}, "run_times": {"this_property": ["r²SCAN single point with band energies, 6 runs (4 atoms, 3,456 k-points, spin-polarised): from 15 s (bands at 338 k-points) to 25 s (bands at 532 k-points) on 16 vCPUs, summing to 2.0 min.", "BoltzTraP2, band interpolation and Boltzmann transport, 3 runs (4 atoms, 18 bands): from 31 s (338 irreducible k-points) to 41 s (1,064 irreducible k-points) on 4 vCPUs (AMD EPYC), summing to 1.8 min.", "Together these used 39 vCPU-minutes."]}}